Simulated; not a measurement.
{"formula": "In6S7", "space_group": "P2_1/m", "property": "relaxed structure and ground state", "method": {"name": "r²SCANh", "program": "dft", "in_general": "The crystal is relaxed with density functional theory in a plane-wave PAW code, using r²SCANh, a hybrid of r²SCAN with a tenth of exact exchange, with spin. DFT starts from a learned potential's guess (PET-MAD or PET-OMat) where that lies near the starting structure, and from the starting structure too where the guess goes far. A few collinear magnetic orders are tried wherever a moment survives, and the relaxation keeps the starting symmetry unless such an order lowers it. All this is at 0 K, for perfectly ordered crystals, without zero-point energy, spin–orbit coupling, a Hubbard U or long-range dispersion forces. Here r²SCAN relaxes each crystal first and searches its magnetic orders. r²SCANh then relaxes it again on a coarser k-mesh, and its energy is corrected to the usual mesh by the change that r²SCAN shows between the two. That leaves an error of about 2 meV per atom in an insulator, and up to 20 in a metal. Where both functionals give a crystal no moments and a gap of over 0.15 eV, and r²SCAN shows that the coarser mesh displaces its structure, that is corrected in the same way."}, "structure": {"cell": {"a": 9.151, "b": 3.899, "c": 17.374, "beta": 101.93}, "sites": [["In", "2e", 0.0234, 0.25, 0.1034], ["In", "2e", 0.0726, 0.25, 0.6246], ["In", "2e", 0.3271, 0.25, 0.9691], ["In", "2e", 0.4734, 0.25, 0.7775], ["In", "2e", 0.6441, 0.25, 0.4529], ["In", "2e", 0.8174, 0.25, 0.6869], ["S", "2e", 0.117, 0.25, 0.8493], ["S", "2e", 0.1679, 0.25, 0.498], ["S", "2e", 0.2359, 0.25, 0.2289], ["S", "2e", 0.5368, 0.25, 0.0889], ["S", "2e", 0.5589, 0.25, 0.5895], ["S", "2e", 0.7503, 0.25, 0.324], ["S", "2e", 0.8318, 0.25, 0.9674]], "relaxed_in": "r²SCANh", "starting_structure": "a measured one from the Crystallography Open Database", "before_relaxation": {"space_group": "P2_1/m", "cell": {"a": 9.09, "b": 3.887, "c": 17.192, "beta": 101.95}, "sites": [["In", "2e", 0.0213, 0.25, 0.1044], ["In", "2e", 0.0662, 0.25, 0.6214], ["In", "2e", 0.3281, 0.25, 0.9682], ["In", "2e", 0.4704, 0.25, 0.7747], ["In", "2e", 0.6447, 0.25, 0.4535], ["In", "2e", 0.8181, 0.25, 0.6889], ["S", "2e", 0.1174, 0.25, 0.8461], ["S", "2e", 0.1654, 0.25, 0.4947], ["S", "2e", 0.2403, 0.25, 0.2283], ["S", "2e", 0.5359, 0.25, 0.0895], ["S", "2e", 0.5562, 0.25, 0.5906], ["S", "2e", 0.7563, 0.25, 0.3257], ["S", "2e", 0.8311, 0.25, 0.9675]]}}, "values": {"volume_Å3_per_atom": 23.33, "density_g_per_cm3": 5.0, "formation_energy_eV_per_atom": -0.726, "band_gap_eV": 0.92, "least_direct_gap_eV": 0.92, "magnetic_order": "none"}, "measured": ["Measured at an unlisted temperature: a = 9.090 Å, b = 3.887 Å, c = 17.192 Å and β = 101.95° (Hogg and Duffin, Acta Crystallographica 23, 111, 1967; COD 2310405). The relaxed volume is 2.1% larger. In the measured cell, the relaxed fractional coordinates put every atom within 0.08 Å of its measured place."], "notes_on_the_results": {"notes": ["Relaxed In₆S₇: space group P2_1/m, 26 atoms in the primitive cell, 23.33 Å³ per atom, 5.00 g/cm³", "Neighbours: In1, In3 and In5 have 6 S at 2.52 to 2.79 Å [InS₆ octahedron, uneven bonds, angles 84 to 99°]. In2 has 5 S (1 at 2.53, 2 at 2.57 and 2 at 3.35 Å) and 1 In at 2.77 Å [1 more S at 3.84 Å]. In4 has 7 S at 3.05 to 3.51 Å [1 more S at 3.72 Å]. In6 has 3 S (2 at 2.54 and 1 at 2.61 Å) and 1 In at 2.77 Å [InS₃, with angles of 97 and 100°]. S1 has 3 In (1 at 2.53 and 2 at 2.56 Å). S2 has 5 In (1 at 2.53, 2 at 2.62 and 2 at 3.35 Å). S3 has 5 In (2 at 2.54, 1 at 2.60 and 2 at 3.32 Å). S4 and S6 have 5 In (3 at 2.52 to 2.62 and 2 at 3.05 to 3.10 Å). S5 has 5 In (4 at 2.61 to 2.69 and 1 at 3.51 Å). S7 has 5 In (1 at 2.64, 2 at 2.78 and 2 at 2.79 Å).", "Formation energy: −0.726 eV per atom, from tetragonal In (space group I4/mmm) and orthorhombic S₈ (space group Fddd).", "Magnetism: no moments.", "r²SCAN had relaxed the crystal to 23.43 Å³ per atom.", "Band gap (r²SCANh): 0.92 eV, direct, at the zone-boundary point k = (0, 0, 0.5). On this structure r²SCAN's gap is 0.50 eV, and direct. Here k is in the reciprocal axes of the conventional cell."]}, "run_times": {"this_calculation": ["The learned potential PET-MAD, first guess at the structure, which DFT may not use (26 atoms): 12 s on 4 vCPUs (Intel Xeon).", "r²SCAN single point, 2 runs (26 atoms): 10 s (16 k-points, spin-polarised) and 23 s (96 k-points) on 16 vCPUs.", "r²SCAN single point (26 atoms, 18 k-points): 11 s on 4 vCPUs (AMD EPYC).", "r²SCAN relaxation, 2 runs (26 atoms): 17 s (72 k-points, 2 steps) and 21 s (36 k-points, 8 steps) on 16 vCPUs (AMD EPYC).", "r²SCANh relaxation (26 atoms, 18 k-points, 8 steps): 95 s on 32 vCPUs (Intel Xeon).", "r²SCAN single point with band energies, 2 runs (26 atoms, 48 k-points): 21 s (bands at 18 k-points) and 36 s (bands at 81 k-points) on 16 vCPUs (Intel Xeon).", "r²SCANh single point (26 atoms, 30 k-points): 35 s on 32 vCPUs (AMD EPYC).", "r²SCANh single point with band energies (26 atoms, 30 k-points, bands at 2 k-points): 40 s on 32 vCPUs (AMD EPYC).", "Together these used 2.1 vCPU-hours."]}}